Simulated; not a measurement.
{"material": "A free film of tetragonal (P4₂/nmc) Hf0.5Zr0.5O2 with (001) faces, 6 layers of cations thick, at -3% biaxial strain, bare", "series": ["A free film of tetragonal (P4₂/nmc) Hf0.5Zr0.5O2 with (001) faces, 6 layers of cations thick, bare. What changes is the strain.", "A free film of a compound in the phase tetragonal (P4₂/nmc) with (001) faces, 6 layers of cations thick, at -3% biaxial strain, bare. What changes is the compound.", "A free film of Hf0.5Zr0.5O2 with faces that come from the fluorite cube's {100}, 6 layers of cations thick, at -3% biaxial strain, bare. What changes is the phase and its face."], "method": "Plane-wave PAW DFT in VASP 6.6.1, with static nuclei and a 600 eV cutoff, on a neutral periodic film of Zr6Hf6O24 with 14 Å of vacuum and a dipole correction. It was cut from the crystal's r²SCAN+rVV10 structure (indexed on a cell of 3.580, 3.580 and 5.181 Å at 90.0°, 90.0° and 90.0°), with a face of 4.911 × 4.911 Å at 90.0°. Hf and Zr fill alternate planes, which cross the film. Energies are on a 2×2 k-mesh that is shifted off Γ. Levels are on a 2×2 one with Γ, which can miss a band's edge, and so are HSE06's energies, as differences from r²SCAN+rVV10's. One-shot HSE06 is HSE06's energy and levels on r²SCAN+rVV10's orbitals, without self-consistency. There is no vibrational energy, substrate or electrode. The learned potential PET-MAD, with an electrostatic term of ours, relaxed 168 arrangements of a face on 1 cut between the layers of cations, with the inside held, and then 10 whole films. It also relaxed 13 starts made from the forms that like films take at another thickness or strain, in a smaller cell or in a like compound, or from its own with Hf and Zr exchanged. With steps from PET-MAD, r²SCAN+rVV10 relaxed 1 structure. No larger cell was searched, and no other phase unless this film or a like one fell into it. Every atom was free, with no symmetry. The other functionals' values are single points on that structure and on its crystal's. By our own marks, a film keeps its phase if at most a twentieth of its middle layers' bonds break, as few are new, and as vectors they lie within 0.3 Å of the crystal's on average, and keep 40% of the differences between their lengths. A bond that moves by over 1.2 Å counts as broken.", "known_errors": ["r²SCAN+rVV10's bare surface energies, as means over Wulff shapes, against 17 measured on oxides, nearly all by calorimetry on powders: 28% off on average (our mark is 25%), and 7 are too large in size; the changes between them are 79% off (mark 50%), and 37 of 49 go the right way. This missed our marks. The measurements disagree too: monoclinic ZrO2 has 3.45 J/m² by its heat of solution (Radha et al., 2009), and 1.93 by that of adsorbing water (Drazin and Castro, 2015).", "r²SCAN+rVV10's shifts of the outer atoms, against 18 from diffraction on TiO2, Al2O3, MgO and ZnO: 64% off on average (our mark is 40%), and 12 are too large in size; 16 of 18 have the right sign. This missed our marks.", "The crystals' ionisation energies in HSE06, one-shot or self-consistent, against 9 from photoemission on oxides and GaN: 7% off on average (our mark is 10%), and 3 are too large in size; the changes between them are 71% off (mark 50%), and 24 of 27 go the right way. This missed our marks.", "A search with twice the effort, from another seed, found a lower form, by over 0.02 J/m², in 0 of 40 bare films that keep their phase. The largest gain was 0.00 J/m², or 0% of their mean surface energy.", "The records give the forms so found, but a film with no such start may have missed as much.", "In PBEsol, Quantum ESPRESSO's energies for each area differ from VASP's by 1.1% on average, in 82 of our bare films.", "On average over the 306 of our bare Hf0.5Zr0.5O2 films that had both, one-shot HSE06 differs from self-consistent HSE06 by 0.2% in the energy for each area, +0.05 eV (+0.6%) in the ionisation energy and +0.13 eV (+2.4%) in the gap."], "thickness_at_the_crystal's_density_nm": 1.58, "r²SCAN+rVV10_phase": "Of the 48 bonds that its middle has as cut, it has broken 0, and it has made 0 new. As vectors they lie 0.04 Å from the crystal's, and have 115% of the differences between their lengths. The coordination there is 6.3. So it keeps its phase.", "energies": {"about": "The film's energy over that of its crystal under the same strain, for the area of its two faces, so it's their mean.", "surface_energy_J_per_m2": {"r²SCAN+rVV10": 1.619, "r²SCAN": 1.326, "PBEsol": 1.306, "LDA": 1.65, "one-shot HSE06": 1.206, "HSE06": 1.206, "spread_as_percent_of_the_main_value": 27}, "the_compound's_usual_phase": "monoclinic (P2₁/c)", "the_film's_energy_over_that_phase's_crystal_meV_per_cation": {"r²SCAN+rVV10": 620.7, "r²SCAN": 580.6, "PBEsol": 538.9, "LDA": 551.9, "one-shot HSE06": 540.7, "HSE06": 539.1}, "its_own_crystal's_part_of_that_meV_per_cation": {"r²SCAN+rVV10": 214.4, "r²SCAN": 247.9, "PBEsol": 211.3, "LDA": 137.8, "one-shot HSE06": 238.0, "HSE06": 236.6}}, "r²SCAN+rVV10_stress": {"about": "The film's stress beyond its crystal's, as the mean of its two faces. It's positive where a face would shrink, and x is along the cell's first axis.", "surface_stress_N_per_m": {"xx": 3.92, "yy": 3.98, "xy": -5.8}, "the_crystal's_own_GPa": {"xx": -20.02, "yy": -19.99, "xy": 0.05}}, "levels_eV": {"the_top's_vacuum_over_the_bottom's": {"r²SCAN+rVV10": 0.0, "r²SCAN": 0.0, "PBEsol": 0.0, "LDA": 0.0, "HSE06": 0.0}, "about_the_edges": "Against the vacuum beside each face. The film's own edges are its last filled and first empty levels, wherever in the film they lie. The crystal's edges are those of the bulk, placed by the mean potential at the middle layers' cations, so they leave out surface states and confinement.", "the_film's_own_edges": {"r²SCAN+rVV10": {"top": {"ionisation_energy": 8.0, "electron_affinity": 3.64}, "bottom": {"ionisation_energy": 8.0, "electron_affinity": 3.64}, "gap": 4.36}, "one-shot HSE06": {"top": {"ionisation_energy": 8.78, "electron_affinity": 3.18}, "bottom": {"ionisation_energy": 8.78, "electron_affinity": 3.18}, "gap": 5.61}, "HSE06": {"top": {"ionisation_energy": 8.75, "electron_affinity": 3.25}, "bottom": {"ionisation_energy": 8.75, "electron_affinity": 3.25}, "gap": 5.5}}, "the_crystal's_edges": {"r²SCAN+rVV10": {"top": {"ionisation_energy": 8.19, "electron_affinity": 3.23}, "bottom": {"ionisation_energy": 8.19, "electron_affinity": 3.23}, "gap": 4.96}, "one-shot HSE06": {"top": {"ionisation_energy": 8.91, "electron_affinity": 2.73}, "bottom": {"ionisation_energy": 8.91, "electron_affinity": 2.73}, "gap": 6.18}, "HSE06": {"top": {"ionisation_energy": 8.93, "electron_affinity": 2.82}, "bottom": {"ionisation_energy": 8.93, "electron_affinity": 2.82}, "gap": 6.11}}}, "r²SCAN+rVV10_structure": {"about": "Coordinations are Hoppe's effective ones, with their weighted bond lengths. An anion's charge is Bader's, with its hydrogens'. A face's anions are those down to 1.2 Å under its outer layer of cations.", "space_group_within_0.05_A": "P2/c", "its_cut_leaves_two_like_faces": true, "the_crystal": {"coordination": 6.7, "bond_A": 2.118, "bader_charge_e": 2.66, "anions": ["8 O on 4 cations at 2.19 Å, -1.33 e"]}, "layers_of_cations_from_the_top": {"coordination": [4.7, 5.9, 6.3, 6.3, 5.9, 4.7], "bond_A": [2.026, 2.085, 2.103, 2.103, 2.085, 2.026], "bader_charge_e": [2.58, 2.65, 2.66, 2.66, 2.65, 2.58]}, "spacings_between_them_A": [2.684, 2.653, 2.645, 2.653, 2.684], "their_changes_from_the_crystal's_percent": [2.0, 0.8, 0.5, 0.8, 2.0], "each_face's_anions_and_any_foreign_ones_inside": {"top": ["2 O on 2 cations at 2.00 Å, -1.26 e", "2 O on 4 cations at 2.21 Å, -1.32 e"], "bottom": ["2 O on 2 cations at 2.00 Å, -1.26 e", "2 O on 4 cations at 2.21 Å, -1.32 e"]}, "cell_A": [[4.911, 0.0, 0.0], [0.0, 4.911, 0.0], [0.0, 0.0, 29.3]], "fractional_positions": {"O": "0.7534 0.2505 0.7609; 0.2448 0.7605 0.7609; 0.7438 0.7510 0.6936; 0.2536 0.2600 0.6935; 0.7583 0.2488 0.6702; 0.2390 0.7623 0.6702; 0.7488 0.7536 0.6004; 0.2499 0.2566 0.6003; 0.2471 0.7555 0.5807; 0.7517 0.2546 0.5807; 0.2485 0.2536 0.5094; 0.7508 0.7560 0.5094; 0.2485 0.7537 0.4906; 0.7508 0.2561 0.4906; 0.2475 0.2559 0.4193; 0.7522 0.7550 0.4193; 0.2503 0.7571 0.3997; 0.7492 0.2541 0.3997; 0.2388 0.2637 0.3299; 0.7582 0.7501 0.3298; 0.2535 0.7615 0.3065; 0.7436 0.2524 0.3064; 0.2450 0.2617 0.2391; 0.7535 0.7516 0.2391", "Zr": "0.4990 0.5051 0.7291; 0.4992 0.0048 0.6359; 0.4994 0.5050 0.5452; 0.4995 0.0050 0.4548; 0.4998 0.5055 0.3641; 0.4992 0.0063 0.2709", "Hf": "0.9990 0.0053 0.7255; 0.9993 0.5049 0.6354; 0.9994 0.0051 0.5451; 0.9995 0.5051 0.4549; 0.9999 0.0055 0.3646; 0.9991 0.5065 0.2746"}}, "run_times": ["a crystal's r²SCAN+rVV10 relaxation in VASP, with steps from PET-MAD, 2 runs (12 atoms): 255 to 258 s each on 16 vCPUs (AMD EPYC).", "a crystal's r²SCAN+rVV10 relaxation in VASP, with steps from PET-MAD (12 atoms): 275 s on 8 vCPUs (AMD EPYC).", "a search of the faces with the learned potential PET-MAD, 2 runs (36 atoms): 126 to 226 s each on 16 vCPUs (AMD EPYC).", "a film's r²SCAN+rVV10 relaxation in VASP, with steps from PET-MAD (36 atoms): 667 s on 16 vCPUs (Intel Xeon).", "relaxations with the learned potential PET-MAD, 2 runs (36 atoms): 53 to 71 s each on 8 vCPUs (AMD EPYC).", "a film's single points in VASP, in r²SCAN+rVV10, r²SCAN, PBEsol and the LDA, with Bader's charges by critic2 (36 atoms): 547 s on 16 vCPUs (AMD EPYC).", "a film's one-shot HSE06 single point in VASP, after one in r²SCAN+rVV10 (36 atoms): 275 s on 16 vCPUs (AMD EPYC).", "a film's HSE06 single point in VASP, after one in r²SCAN+rVV10 (36 atoms): 2,429 s on 32 vCPUs (Intel Xeon).", "a crystal's single points in VASP, in r²SCAN+rVV10, r²SCAN, PBEsol and the LDA, with Bader's charges by critic2, 2 runs (12 atoms): 129 to 248 s each on 8 vCPUs (AMD EPYC).", "a crystal's one-shot HSE06 single point in VASP, after one in r²SCAN+rVV10, 4 runs (12 atoms): 81 to 210 s each on 8 vCPUs (AMD EPYC, Intel Xeon).", "a crystal's HSE06 single point in VASP, after one in r²SCAN+rVV10, 2 runs (12 atoms): 663 to 675 s each on 16 vCPUs (Intel Xeon).", "a crystal's single points in VASP, in r²SCAN+rVV10, r²SCAN, PBEsol and the LDA, with Bader's charges by critic2, 2 runs (12 atoms): 173 to 322 s each on 16 vCPUs (AMD EPYC).", "a crystal's HSE06 single point in VASP, after one in r²SCAN+rVV10, 2 runs (12 atoms): 929 to 1,225 s each on 32 vCPUs (AMD EPYC)."]}